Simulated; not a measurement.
{"formula": "CeCu2NpO2S2", "space_group": "P4mm", "property": "magnetic ordering temperature, exchange couplings and magnons", "method": {"name": "r²SCAN fit to collinear orders' energies, with a classical Monte Carlo", "program": "The DFT code and UppASD 6.0.2", "known_error": "Our tests had too few crystals with such spins to give its error."}, "notes": ["These values belong to the calculated collinear order, which may well not be the real one, and another order would have others.", "Because of the f moments of Ce and Np, none of the figures below is given as a value.", "The couplings are from the energies of collinear orders, with the relaxed crystal held. 16 runs were made, in cells of up to 32 atoms. The k-meshes have 36 to 144 points. The order's distortion, which is averaged out of the structure, is left out of these runs too. It lowers the calculated order, so the model can understate that order's stability and its ordering temperature.", "The Curie–Weiss temperature is much rougher than an ordering temperature, and can have the wrong sign where couplings compete.", "The remaining notes are on the crystal's structure and ground state.", "r²SCAN leaves the 4f electron of trivalent Ce at the Fermi level, which can make an insulator a metal. A partly filled 4f shell has several states in r²SCAN, and a calculation can end in one that is up to 0.1 eV per atom above the lowest.", "A partly filled 5f shell has several states in r²SCAN, and a calculation can end in one that is up to 0.1 eV per atom above the lowest, with another gap and another ranking of the magnetic orders.", "The ground state's moments on neptunium are the spins alone, without the orbital moments that spin–orbit coupling brings. The real moments on neptunium, and their order, may be quite different, or they may vanish.", "r²SCAN puts the filled 5f levels of neptunium too high and the empty ones too low, so the real gap may be much wider than r²SCAN's.", "r²SCAN can choose the wrong magnetic order, or give one to a crystal that really has none."], "caution": "Some of these results are doubtful; see the notes after them.", "structure": {"cell": {"a": 3.917, "c": 8.438}, "sites": [["Ce", "1a", 0, 0, 0], ["Cu", "2c", 0.5, 0, 0.3548], ["Np", "1b", 0.5, 0.5, 0.6995], ["O", "2c", 0.5, 0, 0.8502], ["S", "1a", 0, 0, 0.5193], ["S", "1b", 0.5, 0.5, 0.1911]], "relaxed_in": "r²SCAN", "starting_structure": "a calculated one from the Open Quantum Materials Database"}, "values": {"curie_temperature_K": null}, "ground_state": {"method": "r²SCAN", "program": "dft", "energy_above_hull_meV_per_atom": 71, "magnetic_order": "ferromagnetic", "kind_of_order_is_decided_in_this_method": false}, "notes_on_the_results": {"notes": ["They are fitted to E = −Σ J e·e over pairs of unit vectors, so a positive J favours parallel spins. There are 7 couplings, out to 6.7 Å, which take in those of longer bonds. Of the couplings, 4 are too small to tell from none, and taken as none. The fit misses the energies by 16 meV per spin, where those energies span 280 meV per spin. So large a misfit could hide weak couplings that matter, so the results are rough. The spins are Ce 1.0 and Np 4.0 μB, by the orders' net moments. Spin–orbit coupling is left out, and the functional describes the f moments of Ce and Np badly, so what follows may be far from the truth. One of the orders lies 180 meV per spin below the calculated order.", "The chief couplings in meV, each with the first atom's number of such neighbours: Ce–Ce −110.9 (4 at 3.92 Å); Ce–Np +11.5 (4 at 6.52 Å), +6.9 (8 at 6.69 Å).", "All of one atom's couplings add up to: Ce −343, Np +101 meV.", "Cooled in UppASD, the model ends in a spiral or canted state, 170 meV per spin below this order. In that state the Ce–Ce pairs at 3.92 Å that are parallel in this order have a mean cosine of −0.97, and the Ce–Np pairs at 6.69 Å that are parallel in this order have a mean cosine of +0.11.", "In a classical Monte Carlo (UppASD) the cooled state orders at 62 K, against 1720 K in mean field. That state isn't the collinear order that was calculated. In one direction its order has next to no stiffness, since its layers or chains are hardly coupled or since couplings cancel, and a lone layer or chain of such spins never quite orders. So the Monte Carlo's figure is only an estimate: the temperature at which the order spreads across the finite sample that was simulated, or across one of its layers. Whether and where the real crystal orders would depend on its anisotropy and on quantum fluctuations, which are left out. The Curie–Weiss temperature is +83 K for these classical spins.", "With the same couplings, quantum spins that all had one S would have mean-field and Curie–Weiss temperatures (S + 1)/S times as large as these classical ones. But the model's moments differ in size, and if the real spins do too, no such factor holds.", "The remaining notes are on the crystal's structure and ground state.", "A distortion to a lower symmetry shifts atoms by up to 0.03 Å, which is averaged out in the structure that is given."]}, "run_times": {"this_property": ["r²SCAN single point, 10 runs (spin-polarised): from 2.2 min (8 atoms, 144 k-points) to 14 min (16 atoms, 72 k-points) on 4 vCPUs (Intel Xeon), summing to 70 min.", "r²SCAN single point, 6 runs (spin-polarised): from 81 s (16 atoms, 72 k-points) to 18 min (32 atoms, 54 k-points) on 16 vCPUs, summing to 41 min.", "UppASD, classical Heisenberg Monte Carlo temperature scan with the model's ground state (4 spins and 28 couplings per cell, supercells of some thousands of spins): 83 s on 16 vCPUs (AMD EPYC).", "Together these used 16 vCPU-hours."]}}